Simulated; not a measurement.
{"formula": "C16H21AlClN", "space_group": "P-1", "property": "band gap", "method": {"name": "HSE06, without phonons or spin–orbit coupling, but for the values that name the coupling", "program": "dft", "known_error": "In our tests on crystals of molecules or rare-gas atoms, HSE06's gap was 2 to 4.6 eV narrower than our G₀W₀'s and 3.8 narrower than one measured band gap, though 0.3 above one edge of absorption."}, "notes": ["HSE06's band edges were sought on its k-mesh, at points where the ground state's bands lie at or near their edges, and where its own levels pointed to a narrower gap. So a place that symmetry doesn't fix is usually taken from those bands, and is only rough.", "Coordinates of k are in the reciprocal axes of the conventional cell."], "values": {"band_gap_eV": 5.13, "gap_type": "indirect", "valence_top_at": "Γ", "conduction_bottom_at": "zone-boundary point k = (0.5, 0, −0.5)", "least_direct_gap_eV": 5.25, "least_direct_gap_at": "near k = (0.02, 0.18, 0.04)", "band_gap_with_spin_orbit_eV": 5.13}, "structure": {"cell": {"a": 9.607, "b": 9.367, "c": 9.821, "alpha": 92.72, "beta": 113.38, "gamma": 108.58}, "sites": [["N", "2i", 0.2238, 0.2819, 0.3772], ["H", "2i", 0.0108, 0.1877, 0.1701], ["H", "2i", 0.051, 0.3839, 0.9447], ["H", "2i", 0.0352, 0.0649, 0.3008], ["H", "2i", 0.093, 0.2826, 0.505], ["H", "2i", 0.1668, 0.5454, 0.2394], ["H", "2i", 0.1217, 0.8653, 0.2514], ["H", "2i", 0.1734, 0.7307, 0.6095], ["H", "2i", 0.17, -0.0399, 0.5182], ["H", "2i", 0.2401, 0.4613, 0.5238], ["H", "2i", 0.2437, 0.2741, 0.0765], ["H", "2i", 0.1855, 0.1046, 0.6514], ["H", "2i", 0.2492, 0.752, 0.1221], ["H", "2i", 0.2865, 0.3606, 0.3327], ["H", "2i", 0.3303, 0.4826, 0.9586], ["H", "2i", 0.333, 0.0193, 0.6996], ["H", "2i", 0.3689, 0.1613, 0.9468], ["H", "2i", 0.371, 0.8987, 0.9695], ["H", "2i", 0.3895, 0.6561, 0.7903], ["H", "2i", 0.3433, 0.8021, 0.4359], ["H", "2i", 0.415, 0.7039, 0.5809], ["H", "2i", 0.4987, 0.9062, 0.6153], ["Al", "2i", 0.3895, 0.2197, 0.5397], ["C", "2i", 0.0115, 0.4026, 0.3279], ["C", "2i", 0.0446, 0.5007, 0.2328], ["C", "2i", 0.0781, 0.4588, 0.8705], ["C", "2i", 0.0996, 0.1481, 0.2515], ["C", "2i", 0.1432, 0.3596, 0.4421], ["C", "2i", 0.1458, 0.6538, 0.6823], ["C", "2i", 0.1758, 0.0777, 0.1741], ["C", "2i", 0.1767, 0.9304, 0.1853], ["C", "2i", 0.2345, 0.5141, 0.8785], ["C", "2i", 0.2454, 0.1598, 0.0874], ["C", "2i", 0.2478, 0.8665, 0.1127], ["C", "2i", 0.268, 0.6121, 0.7844], ["C", "2i", 0.2562, 0.061, 0.6079], ["C", "2i", 0.3163, 0.0966, 0.0147], ["C", "2i", 0.318, 0.9497, 0.0277], ["C", "2i", 0.4531, 0.8023, 0.5307], ["Cl", "2i", 0.4777, 0.5665, 0.2834]], "relaxed_in": "r²SCAN+rVV10", "starting_structure": "a measured one from the Crystallography Open Database"}, "ground_state": {"method": "r²SCAN+rVV10", "program": "dft", "energy_above_hull_meV_per_atom": 152, "band_gap_eV": 4.3, "magnetic_order": "none"}, "notes_on_the_results": {"notes": ["Spin–orbit coupling doesn't change the gap in r²SCAN on this structure, and so is taken not to change HSE06's.", "The remaining notes are on the crystal's structure and ground state.", "Its volume ends 8% smaller than in the measured structure from which it began. The calculation leaves out thermal and zero-point expansion."]}, "run_times": {"this_property": ["HSE06 single point with band energies (80 atoms, 8 k-points, bands at 5 k-points): 59 s on 32 vCPUs (Intel Xeon).", "r²SCAN single point, 2 runs (80 atoms): 7 s (18 k-points) and 41 s (4×4×4 k-mesh) on 16 vCPUs.", "r²SCAN single point with band energies, 3 runs (80 atoms, 18 k-points): from 34 s (bands at 59 k-points) to 61 s (bands at 76 k-points) on 16 vCPUs (Intel Xeon), summing to 2.4 min.", "r²SCAN+SOC single point with band energies (80 atoms, 18 k-points, with a search for the band edges over many further k-points): 46 s on 16 vCPUs (Intel Xeon).", "Together these used 95 vCPU-minutes.", "Of these, the runs added for a study of the band edges with spin–orbit coupling (methods run: r²SCAN, r²SCAN+SOC) used 64 vCPU-minutes.", "A calculation may also rest on runs that weren't added for it."]}}